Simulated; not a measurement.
{"step": "cyclo[CCCH(O)CHCH]* → CCHCHCH(C)O*", "face": "Ru(10-11)", "about": "Part of a network of reactions for the thermal atomic layer deposition of Ru on itself. The slab was cut from the crystal at rev-vdW-DF2's lattice (a = 2.711, c = 4.276 Å), and is 6.5 Å thick, with its lowest 50% of atoms held. In rev-vdW-DF2 its surface energy is 10% above that of the lowest face that was tried, (0001). In rev-vdW-DF2's tests of this slab with Cl, CO and an adatom, a finer k-mesh than the energies' moved an energy of adsorption by up to 0.02 eV (1.0%), a wider cell (where the site was the same) by 0.008 eV (0.4%), and more held layers by 0.09 eV (4.8%), where the percentages are of those energies' mean size.", "method": "Plane-wave PAW DFT in our DFT code. rev-vdW-DF2 made the structures and vibrations, from starts that learned potentials proposed, and r²SCAN+rVV10, optB88-vdW and RPBE are single points on those structures. optB88-vdW is close kin to rev-vdW-DF2, so their agreement shows little, and RPBE has no dispersion, so it binds large fragments too weakly. A star marks what is adsorbed. Each fragment is alone in its cell on a clean face, where a film that grows is crowded and rough. Energies are electronic, with no zero-point energy unless they say so. The slab is Ru56, with its lowest 28 atoms held, in a cell of 0.93 nm² by 25 Å, with a dipole correction. Its k-mesh is 2×2 shifted for structures and 3×3 for energies, which are extrapolated from a Gaussian smearing of 0.2 eV. Each energy had a search for lower electronic states. rev-vdW-DF2's also tested for a magnet, and the other methods have spin only where it found one. Wavenumbers are with the slab held still, so by the reduced mass the stretch of a bond to one of its atoms is too low, by up to about half where that atom is much the lighter. Reactants and products are each at their lowest found, and apart, from runs that aren't among those timed here. Atoms count as bonded within 1.22 times the sum of their covalent radii plus 0.1 Å, and hollows of different stacking aren't told apart.", "search": "The learned potential PET-MAD began 18 scans and 40 guesses with the bonds half made, and refined the lowest, which it also tried at 24 other places. Another learned potential climbed from 32 copies of the lowest tops. DFT tried 2 of the lowest paths, and a lower one may exist. Moves between sites and conformers are taken to be faster than the step. One calculator jumped between all these structures, which is the likely cause of any warning on its trajectory's energy.", "known_errors": ["Against 15 barriers of small molecules on Ru, Rh, Ir and NiAl, derived from measurements (three are those of functionals that match molecular beams, one of them RPBE), the mean absolute error was 0.41 eV (46% of the mean size) in rev-vdW-DF2, 0.50 (55%) in r²SCAN+rVV10, 0.35 (39%) in optB88-vdW and 0.16 (18%) in RPBE. On average rev-vdW-DF2 put the 7 from the gas 0.56 eV (77%) too low, the 5 splittings on the surface 0.29 eV (31%) too low and the 3 recombinations 0.28 eV (22%) too high. In rev-vdW-DF2, 29 differences between them of over 0.2 eV (0.87 on average) were 58% off, and 86% had the right sign. So rev-vdW-DF2 missed our pass mark (0.2 eV and 25%, with differences under 50% off and 85% right in sign). RPBE met it. Trends between faces are barely tested. No measured case had a halogen, a precursor or a large ligand, or was on Mo or a silicide.", "A random 162 steps were searched again on PET-MAD alone, about three times as hard and from another seed. In rev-vdW-DF2 its top was over 0.1 eV lower (about 14% of a typical barrier) in 24, and that much higher in 11. Only 10 of the lower ones were converged saddles that lead to the products, and those were at most 0.5 eV lower.", "As a test of the program alone, VASP made r²SCAN+rVV10 single points on the same structures for 1099 steps of smaller fragments without spin. Its barriers differed from our DFT code's by a mean 0.004 eV (0.6% of their mean size), and by at most 0.03."], "outcome": "The top is a saddle that was converged on DFT's forces, with a negative curvature along its mode. DFT relaxations from its two sides gave the structures before and after it. Those could stop at 0.05 eV/Å, so either may be a shelf and no true minimum. It's the highest point of a path of several stages, not all of which DFT followed. This stage only stretches the bond past its limit, and the step then ends over a later saddle, 0.01 eV lower in rev-vdW-DF2.", "top_above_the_reactants_eV": {"rev-vdW-DF2": 0.38, "r²SCAN+rVV10": 0.45, "optB88-vdW": 0.35, "RPBE": 0.23, "range": "0.22 eV, 62% of their mean size (0.10 eV without RPBE)"}, "reaction_energy_eV": {"rev-vdW-DF2": -0.76, "r²SCAN+rVV10": -0.77, "optB88-vdW": -0.73, "RPBE": -0.78, "range": "0.05 eV, 7% of their mean size (0.04 eV without RPBE)", "signs": "agree"}, "rates": {"about": "By transition-state theory, at kT/h over the highest in free energy of the top and the two sides, with no tunnelling, diffusion or count of equivalent paths. Where two fragments meet, a constant is per site, and is to be multiplied by both coverages. The adsorbate's atoms vibrate harmonically on a rigid slab, with imaginary modes and those under 50 cm⁻¹ raised to that, which understates the entropy of what is loosely bound.", "°C": [200, 300, 400], "forward": {"rev-vdW-DF2_zero_point_change_to_the_top_eV": -0.08, "rev-vdW-DF2_prefactor_over_the_top_at_300_°C_per_s": "2.8e+13", "log10_rate_constant_per_s": {"rev-vdW-DF2": [10.2, 10.8, 11.3], "r²SCAN+rVV10": [9.4, 10.2, 10.7], "optB88-vdW": [10.4, 11.0, 11.4], "RPBE": [11.7, 12.1, 12.4], "range": [2.3, 1.9, 1.7], "range_without_RPBE": [1.0, 0.8, 0.7]}}, "backward": {"rev-vdW-DF2_zero_point_change_to_the_top_eV": -0.01, "rev-vdW-DF2_prefactor_over_the_top_at_300_°C_per_s": "7.8e+12", "log10_rate_constant_per_s": {"rev-vdW-DF2": [0.9, 3.0, 4.5], "r²SCAN+rVV10": [0.0, 2.3, 3.9], "optB88-vdW": [1.4, 3.5, 4.9], "RPBE": [2.2, 4.1, 5.4], "range": [2.2, 1.8, 1.5], "range_without_RPBE": [1.4, 1.2, 1.0]}}}, "in_rev-vdW-DF2": {"apart": {"cyclo[CCCH(O)CHCH]*": "O to 2 Ru; C to 2 Ru (×2); C to 1 Ru (×2)", "CCHCHCH(C)O*": "C to 4 Ru (×2); O to 2 Ru"}, "along_the_path": {"before": {"eV_against_the_top_on_the_structures_mesh": -0.27, "parting_C4–C5_Å": 1.5, "bonded": "O to 2 Ru; C to 3 Ru (×2)"}, "top": {"eV_against_the_top_on_the_structures_mesh": 0.0, "parting_C4–C5_Å": 2.0, "bonded": "O to 2 Ru; C to 3 Ru (×2)"}, "after": {"eV_against_the_top_on_the_structures_mesh": -0.01, "parting_C4–C5_Å": 2.2, "bonded": "O to 2 Ru; C to 3 Ru (×2)"}}, "at_the_top": {"bonds_to_the_slab_Å": {"O1–Ru(s)": [2.12, 2.12], "C4–Ru(s)": [1.94, 2.1, 2.16], "C5–Ru(s)": [2.01, 2.06, 2.2]}, "own_bonds_Å": {"O1–C2": 1.49, "C2–H3": 1.1, "C2–C4": 1.5, "C5–C6": 1.46, "C6–H7": 1.09, "C2–C8": 1.49, "C6–C8": 1.35, "C8–H9": 1.09}, "bader_charge_e": -1.22, "bader_charges_e": {"O1": -0.91, "C2": 0.42, "H3": 0.05, "C4": -0.43, "C5": -0.44, "C6": 0.0, "H7": 0.06, "C8": -0.02, "H9": 0.05}, "work_function_eV": {"clean": 5.2, "with_it": 4.62}, "d_band_centre_of_the_bonded_atoms_when_clean_eV": -1.38, "largest_move_of_a_slab_atom_Å": 0.18, "wavenumbers_cm-1": "71 139 178 219 264 314 327 379 429 491 554 679 684 763 802 914 950 1051 1079 1118 1208 1230 1321 1530 2920 3067 3109", "structure_Å": "O1 0.00 0.00 1.61; C2 1.35 0.09 2.24; H3 1.33 1.03 2.81; C4 2.32 0.16 1.09; C5 3.30 -1.56 1.35; C6 2.74 -1.82 2.67; H7 3.15 -2.65 3.25; C8 1.71 -1.07 3.11; H9 1.19 -1.24 4.06; Ru(s) -0.54 -1.38 0.10; Ru(s) -0.54 1.40 0.10; Ru(s) 2.08 1.44 -0.34; Ru(s) 2.10 -1.38 -0.32; Ru(s) 4.27 0.02 0.17; Ru(s) 4.34 -2.70 0.07"}}, "doubts": ["Some of these results are doubtful; see the notes after them."], "notes_on_the_results": {"doubts": ["On a rigid slab the saddle has no imaginary mode, so its lowest one is left out of the rates."]}, "run_times": ["a search for a fragment's poses with the learned potential PET-MAD (65 atoms): 561 s on 16 vCPUs (Intel Xeon).", "a search for a step's saddles with the learned potential PET-MAD (65 atoms): 295 s on 16 vCPUs (AMD EPYC).", "rev-vdW-DF2 search for a saddle and its ends in our DFT code, with the learned potential PET-MAD choosing the steps, 3 runs (65 atoms): 295 to 601 s each on 16 vCPUs (AMD EPYC, Intel Xeon).", "rev-vdW-DF2 relaxation of a slab in our DFT code (56 atoms): 27 s on 16 vCPUs (AMD EPYC).", "rev-vdW-DF2 single point on a slab in our DFT code, with a search for lower electronic states, 3 runs (56 to 65 atoms): 19 to 386 s each on 16 vCPUs (AMD EPYC, Intel Xeon).", "r²SCAN+rVV10 single point on a slab in our DFT code, with a search for lower electronic states, 2 runs (56 to 65 atoms): 107 to 206 s each on 16 vCPUs (AMD EPYC).", "optB88-vdW single point on a slab in our DFT code, with a search for lower electronic states, 2 runs (56 to 65 atoms): 68 to 94 s each on 16 vCPUs (Intel Xeon).", "RPBE single point on a slab in our DFT code, with a search for lower electronic states, 2 runs (56 to 65 atoms): 29 to 115 s each on 16 vCPUs (AMD EPYC, Intel Xeon).", "searches for saddles and their ends with a learned potential, and not DFT (65 atoms): 16 s on one shared H100.", "rev-vdW-DF2 force constants of an adsorbate by finite differences in our DFT code, 2 runs (65 atoms): 296 to 518 s each on 16 vCPUs (AMD EPYC)."]}